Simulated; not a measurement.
{"formula": "BaAl2O4", "space_group": "P6_3", "property": "vacancy", "of": {"defect": "O vacancy", "charge": 0}, "method": {"name": "r²SCAN supercell, relaxed in a fixed cell", "program": "dft", "known_error": "In 25 pure metals the vacancy's energy was 0.3 eV from the measured one on average and up to 1.1 eV off, and O's in twelve oxides 0.8 eV and up to 1.9; no alloy or metallic compound was checked, and of magnetic compounds only two oxides, whose O vacancies were 0.3 and 0.9 eV too high."}, "notes": ["Only the neutral defect was calculated, though in a crystal with a gap a charged one may cost less.", "An element's sites are numbered in the order in which the structure lists them.", "The remaining notes are on the crystal's structure and ground state.", "The gap in r²SCAN is typically 20 to 30% too narrow, by our tests."], "caution": "Some of these results are doubtful; see the notes after them.", "values": {"formation_energy_with_its_atom_put_in_its_element_eV": null, "element_as": null, "change_of_net_moment_muB": null}, "structure": {"cell": {"a": 10.458, "c": 8.789}, "sites": [["Ba", "2a", 0, 0, 0], ["Ba", "6c", 0.0077, 0.5009, 0.0121], ["Al", "2b", "1/3", "2/3", 0.2018], ["Al", "2b", "1/3", "2/3", 0.8009], ["Al", "6c", 0.1539, 0.3281, 0.7048], ["Al", "6c", 0.1552, 0.3311, 0.3181], ["O", "2b", "1/3", "2/3", 1.0013], ["O", "6c", -0.0031, 0.8197, 0.7342], ["O", "6c", -0.0004, 0.3136, 0.8006], ["O", "6c", 0.1112, 0.3212, 0.5114], ["O", "6c", 0.1818, 0.6846, 0.7439], ["O", "6c", 0.1792, 0.5009, 0.2565]], "relaxed_in": "r²SCAN", "starting_structure": "a measured one from the Crystallography Open Database"}, "ground_state": {"method": "r²SCAN", "program": "dft", "energy_above_hull_meV_per_atom": 0, "magnetic_order": "none"}, "notes_on_the_results": {"notes": ["Its energy isn't settled. Of the 80 atoms over 5.0 Å away, it moves 9 by more than the 0.5 Å that is allowed. The largest such move is O's 0.75 Å, so the supercell may be too small for it, or the crystal unstable. In a supercell of 112 atoms that repeats every 10.5 Å, the calculation gave 6.38 eV for the vacancy on O3, against O₂ molecules. A lone vacancy's energy in this crystal may be very different, so nothing here counts as a value. A learned potential (PET-OMat) gave DFT its first guess."]}, "run_times": {"this_property": ["The learned potential PET-OMat, relaxations of a supercell with a vacancy (111 atoms, 6 defect positions): 6.7 min on 16 vCPUs (AMD EPYC).", "r²SCAN relaxation in a fixed cell, 12 runs (2×2×2 k-mesh): from 50 s (111 atoms, 9 steps) to 2.4 min (111 atoms, 14 steps) on 16 vCPUs (AMD EPYC), summing to 18 min.", "r²SCAN single point, 36 runs: from 25 s (56 atoms, 36 k-points) to 4.9 min (111 atoms, 2×2×2 k-mesh, spin-polarised) on 16 vCPUs (AMD EPYC), summing to 53 min.", "r²SCAN single point (56 atoms, 16 k-points): 26 s on 4 vCPUs (AMD EPYC).", "Together these used 21 vCPU-hours.", "Its runs, timed or not, include those on the perfect crystal, but not any shared ones behind its element's energy."]}}